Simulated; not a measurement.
{"formula": "ScMnFeB2", "space_group": "I-4m2", "property": "orbital make-up of the electronic states", "method": {"name": "r²SCAN, with Löwdin's projections of the states", "program": "our DFT code", "known_error": "In our tests on 61 crystals, our DFT code and VASP agreed within 0.05 eV on a centre and 1 point on a share nine times in ten, but another choice of orbitals often changes a share by 10 to 60% of itself, and typically moves a centre by 0.1 eV, or by 0.3 for an early metal's d and 0.7 for a metal's p."}, "notes": ["Our DFT code projects the states on free atoms' orbitals, made orthogonal by Löwdin's method, and our own script averages over energy, so counts and shares are approximate.", "A shell's centre is the mean energy of the middle 80% of its filled states, over all its element's atoms, and its marks are the means around their 10% and 90% points. Its count includes its share of the bonds, so a formally empty shell has one too.", "Energies are from the Fermi level, and states are counted down to −12 eV, or −17 for Sc 3d and B 2p. A shell may have gaps between its marks, so its centre is a mean and needn't be a level. Weight in a distant band can pull a mark far out, and the centre too.", "Densities of states are of both spins, and are converged to about 5%, except beside narrow peaks and in dips. Those at the Fermi level are averaged over about 0.1 eV, so beside a steep edge they take in its tail.", "The rest of the states lies in shells that aren't named, such as most elements' outer s, or in no orbital, as between the atoms. Most metals' empty p shells aren't projected on, so their neighbours' counts and shares take in part of that weight.", "The d shell of Sc is wide enough to take in part of the neighbours' states, so its weight in the filled states and at the Fermi level can be too high.", "The remaining notes are on the crystal's structure and ground state.", "r²SCAN puts the magnetic metals Cr, Fe and Co too low in energy beside many of their compounds, so one that has been made can seem unstable, most of all where that element is among its competing phases.", "r²SCAN can give a metal moments that are too large, or that the real one lacks, and can choose the wrong order."], "structure": {"cell": {"a": 3.413, "c": 9.125}, "sites": [["Sc", "2a", 0, 0, 0], ["Mn", "2c", 0, 0.5, 0.25], ["Fe", "2d", 0, 0.5, 0.75], ["B", "4e", 0, 0, 0.3992]], "relaxed_in": "r²SCAN", "starting_structure": "a calculated one from the Alexandria database"}, "values": {"filled_shells": {"Sc 3d": {"electrons_per_atom": 1.8, "centre_eV": -2.71, "lower_mark_eV": -7.3, "upper_mark_eV": -0.6}, "Mn 3d": {"electrons_per_atom": 5.8, "centre_eV": -2.24, "lower_mark_eV": -4.7, "upper_mark_eV": -0.7}, "Fe 3d": {"electrons_per_atom": 6.8, "centre_eV": -2.37, "lower_mark_eV": -4.5, "upper_mark_eV": -0.8}, "B 2p": {"electrons_per_atom": 2.7, "centre_eV": -3.38, "lower_mark_eV": -6.4, "upper_mark_eV": -1.0}}, "states_at_the_fermi_level_per_eV_per_atom": 0.39, "mean_states_per_eV_per_atom_in_ranges_from_the_fermi_level": {"−1.5 to 0 eV": 0.77, "−0.3 to 0 eV": 0.42, "0 to 0.3 eV": 0.44, "0 to 1.5 eV": 0.47}, "shares_at_the_fermi_level_percent": {"Mn 3d": 31, "Fe 3d": 26, "Sc 3d": 19, "B 2p": 17, "the rest": 7}, "states_at_the_fermi_level_per_eV_per_atom_of_its_element": {"Sc 3d": 0.36, "Mn 3d": 0.59, "Fe 3d": 0.5, "B 2p": 0.17}}, "ground_state": {"method": "r²SCAN", "program": "our DFT code", "energy_above_hull_meV_per_atom": 66, "magnetic_order": "antiferromagnetic"}, "notes_on_the_results": {"notes": ["Within 1.5 eV of the Fermi level the density of states, per eV and atom and averaged over about 0.1 eV, is highest (1.22) at −1.30 eV. Within 1.5 eV of the Fermi level it is lowest (0.26) at +1.00 eV."]}, "run_times": {"this_property": ["Our DFT code, r²SCAN single point with density of states (20 atoms, 256 k-points, 1,568-point k-mesh for the density of states, spin-polarised): 1.9 min on 16 vCPUs (Intel Xeon)."]}}